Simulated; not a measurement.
{"formula": "Fe2PtCu", "space_group": "P4/mmm", "property": "electric field gradients and quadrupole couplings", "method": {"name": "r²SCAN", "program": "dft", "known_error": "These runs use the DFT code's usual PAW data, as the ground state did."}, "notes": ["The gradients are for atoms at rest. Vzz is the tensor's principal value of largest size. A coupling is the size of eQVzz/h, for the isotope's tabulated quadrupole moment Q (Stone, IAEA, INDC(NDS)-0833, 2021).", "Spin–orbit coupling is left out, which can move the gradients at and beside Pt. In our tests it moved some heavy elements' by next to nothing, and Bi's in Bi₂Se₃ by over half.", "We haven't compared a gradient at Pt with measurement, so the known error doesn't cover it.", "The gradients are those of the magnetic state, whose order, uneven filling of the orbitals or slight distortion can give a site a gradient or an asymmetry that the structure's symmetry forbids. Where it makes a site's atoms differ, the largest is given. An NQR line leaves out the hyperfine field of that order, which would split it.", "The remaining notes are on the crystal's structure and ground state.", "r²SCAN puts the magnetic metals Cr, Fe and Co too low in energy beside many of their compounds, so one that has been made can seem unstable, most of all where that element is among its competing phases.", "r²SCAN can give a metal moments that are too large, or that the real one lacks, and can choose the wrong order."], "caution": "Some of these results are doubtful; see the notes after them.", "values": {"sites": {"Fe": {"Vzz_1e21_V_per_m2": -3.85, "asymmetry": 0.99}, "Pt": {"Vzz_1e21_V_per_m2": -10.4, "asymmetry": 0.0, "Vzz_axis": "along c"}, "Cu": {"Vzz_1e21_V_per_m2": 1.07, "asymmetry": 0.0, "isotope": "63Cu", "quadrupole_coupling_size_MHz": 5.7, "highest_NQR_line_MHz": 2.85}}}, "structure": {"cell": {"a": 3.651, "c": 3.853}, "sites": [["Fe", "2e", 0, 0.5, 0.5], ["Pt", "1a", 0, 0, 0], ["Cu", "1c", 0.5, 0.5, 0]], "relaxed_in": "r²SCAN", "starting_structure": "a calculated one from the Alexandria database"}, "ground_state": {"method": "r²SCAN", "program": "dft", "energy_above_hull_meV_per_atom": 27, "magnetic_order": "ferromagnetic"}, "notes_on_the_results": {"notes": ["By Löwdin's projections in the DFT code, Pt's d orbitals hold 9.11 electrons, and dxy + dx²−y² − (dxz + dyz)/2 − dz² is +0.04, with z along the axis of Vzz. These counts move charge from anions to cations, so they compare only between sites with like neighbours, and to about 0.03 electron. A positive imbalance makes Vzz more positive, but uneven p orbitals, which aren't counted, often outweigh it.", "The gradient at Pt is what is left of large parts that cancel.", "At Fe and Cu, a coarser mesh of k-points may change the gradient by up to a quarter, or by 0.04 × 10²¹ V/m² where it is small.", "Where the asymmetry is near 1, Vzz's sign and axis say little."]}, "run_times": {"this_property": ["r²SCAN single point with electric field gradients (4 atoms, 19,360 k-points, spin-polarised): 2.2 min on 16 vCPUs (Intel Xeon).", "r²SCAN single point with electric field gradients on a coarser k-mesh as a check (4 atoms, 7,260 k-points, spin-polarised): 2.0 min on 4 vCPUs (Intel Xeon).", "r²SCAN single point (4 atoms, 3,888 k-points, spin-polarised): 93 s on 4 vCPUs (AMD EPYC).", "Together these used 50 vCPU-minutes."]}}